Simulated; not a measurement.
{"conductor": "CuAl2 (θ phase)", "space_group": "I4/mcm (140)", "shape": "a free-standing (101) film with both faces ending in Al that, as cut, lies 0.34 Å above the next layer, of Cu", "atoms_in_the_bare_cut's_repeat": "Al8Cu4", "nominal_thickness_nm_at_r²SCAN's_lattice": 0.75, "series": ["The (101) films of CuAl2 (θ phase) with both faces ending in Al that, as cut, lies 0.34 Å above the next layer, of Cu", "Conductors' bare films of about 0.7 nm in thickness"], "about": "The ballistic conductance counts the channels that are open along the current, with the atoms at rest. It's the most that this perfect periodic structure could pass, with ideal contacts, and isn't a resistivity: a real line conducts far less once it's longer than a mean free path, and roughness can scatter its surface's states most.", "method": "Plane-wave PAW DFT in VASP, in r²SCAN, PBEsol and RPBE, at 450 eV, with the datasets Al and Cu, about 15 Å of vacuum and no dipole correction. The structure is r²SCAN's, and in PBEsol and RPBE it's scaled evenly to that method's own bulk volume, without being relaxed again. The self-consistent run, which gives the work function, has a Gaussian smearing of 0.06 eV, and k-points that span 60 Å or more. In its fixed potential we took the bands and their slopes at 1568 k-points in r²SCAN, on a mesh that is 3 times as fine near the Fermi level. Our own script then continued each level linearly across its cell of that mesh, found the chemical potential at 300 K, and averaged the number of open channels over the electrons' energies. The bulk's values are calculated likewise, along the same direction. The nominal thickness is that of a layer that holds the conductor's atoms at the bulk's mean volume for an atom. The excess energy is at 0 K, over as much of the bulk crystal as its atoms make. 1 fΩ m² is 10⁻¹⁵ Ω m², and one quantum is 77.5 µS.", "structure_found_by": "It's a flat cut through the crystal. It keeps r²SCAN's bulk lattice along its plane, in the shortest repeat. PBEsol relaxed all its atoms, both as cut and from a shaken start with no symmetry. The shaken one ended no lower, to within 5 meV, so r²SCAN then relaxed the other. Longer repeats and other packings weren't searched, so it needn't be the lowest form, and a real film might reconstruct or break up. r²SCAN's relaxation has 0.1 eV of smearing, and k-points that span 40 Å or more. With those it also tried a start with parallel moments and one with mixed signs. No moment of 0.1 μB stayed that lowers the cell by 3 meV, so the final runs start with no spin.", "tests": "Our sums gave free electrons' exact conductance within 1% in one, two and three dimensions, but they can miscount at a node or a small gap, usually upwards, unless the mesh there is very fine. Several metals' bulk conductances are within about 1% of those that a second code, our DFT code, gave by another method, and CoSi's and CuAl2's within 3%. A finer mesh moved most tested bulks' by at most about 1%. In seven films, of Cu, Ru, Mo, NiAl, MoP, CoSi and NbAs, a cutoff of 600 eV, 5 Å more vacuum, denser k-points or a finer mesh for the bands moved r²SCAN's conductance by at most 1.1%, its excess energy by 0.4% and its work function by 0.03 eV (0.7%). ", "lab_check": "The conductance hasn't been checked against measurements. The work functions missed our check, on 24 clean faces of ten elements, in films of 1.5 nm or more, against Derry, Kern and Worth's recommended values (as arXiv:1902.07811 quotes them). On average r²SCAN's were 0.28 eV (5.9%) off, PBEsol's 0.20 eV (4.2%) and RPBE's 0.41 eV (8.7%), mostly too low, where our mark was 5%. Their changes between faces were 38 to 43% off, against a mark of 35%, though about 89% had the right sign.", "results": {"r²SCAN": {"ballistic_conductance_along": {"[1-1-1]": {"in_quanta_of_2e2_over_h_per_nm_of_width": 6.18, "per_area_of_the_cross_section_per_fOhm_m2": 0.639, "the_bulk's_per_fOhm_m2": 0.955, "over_the_bulk's": 0.669, "quanta_with_the_chemical_potential_shifted_by_eV": {"-0.2": 6.44, "-0.1": 6.39, "+0.1": 6.57, "+0.2": 6.89}, "conductivity_over_the_bulk's_if_all_states_had_one_lifetime": 0.502}, "[010]": {"in_quanta_of_2e2_over_h_per_nm_of_width": 6.4, "per_area_of_the_cross_section_per_fOhm_m2": 0.662, "the_bulk's_per_fOhm_m2": 0.928, "over_the_bulk's": 0.713, "quanta_with_the_chemical_potential_shifted_by_eV": {"-0.2": 6.67, "-0.1": 6.66, "+0.1": 6.18, "+0.2": 6.39}, "conductivity_over_the_bulk's_if_all_states_had_one_lifetime": 0.499}}, "density_of_states_at_the_chemical_potential_per_eV_and_atom_of_the_conductor": 0.293, "the_bulk's_density_of_states": 0.309, "work_function_eV": 4.59, "excess_energy_eV_per_atom": 0.289, "excess_energy_per_nominal_surface_J_m2": 1.21}, "PBEsol": {"lengths_scaled_by": 1.0025, "ballistic_conductance_along": {"[1-1-1]": {"in_quanta_of_2e2_over_h_per_nm_of_width": 6.36, "per_area_of_the_cross_section_per_fOhm_m2": 0.657, "the_bulk's_per_fOhm_m2": 0.983, "over_the_bulk's": 0.668, "quanta_with_the_chemical_potential_shifted_by_eV": {"-0.2": 6.65, "-0.1": 6.47, "+0.1": 7.02, "+0.2": 7.24}, "conductivity_over_the_bulk's_if_all_states_had_one_lifetime": 0.503}, "[010]": {"in_quanta_of_2e2_over_h_per_nm_of_width": 6.51, "per_area_of_the_cross_section_per_fOhm_m2": 0.672, "the_bulk's_per_fOhm_m2": 0.954, "over_the_bulk's": 0.704, "quanta_with_the_chemical_potential_shifted_by_eV": {"-0.2": 6.85, "-0.1": 6.73, "+0.1": 6.65, "+0.2": 6.77}, "conductivity_over_the_bulk's_if_all_states_had_one_lifetime": 0.495}}, "density_of_states_at_the_chemical_potential_per_eV_and_atom_of_the_conductor": 0.314, "the_bulk's_density_of_states": 0.327, "work_function_eV": 4.54, "excess_energy_eV_per_atom": 0.314, "excess_energy_per_nominal_surface_J_m2": 1.31}, "RPBE": {"lengths_scaled_by": 1.0202, "ballistic_conductance_along": {"[1-1-1]": {"in_quanta_of_2e2_over_h_per_nm_of_width": 6.12, "per_area_of_the_cross_section_per_fOhm_m2": 0.621, "the_bulk's_per_fOhm_m2": 0.971, "over_the_bulk's": 0.639, "quanta_with_the_chemical_potential_shifted_by_eV": {"-0.2": 6.34, "-0.1": 6.15, "+0.1": 6.77, "+0.2": 7.18}, "conductivity_over_the_bulk's_if_all_states_had_one_lifetime": 0.478}, "[010]": {"in_quanta_of_2e2_over_h_per_nm_of_width": 6.35, "per_area_of_the_cross_section_per_fOhm_m2": 0.644, "the_bulk's_per_fOhm_m2": 0.943, "over_the_bulk's": 0.683, "quanta_with_the_chemical_potential_shifted_by_eV": {"-0.2": 6.73, "-0.1": 6.57, "+0.1": 6.73, "+0.2": 6.85}, "conductivity_over_the_bulk's_if_all_states_had_one_lifetime": 0.477}}, "density_of_states_at_the_chemical_potential_per_eV_and_atom_of_the_conductor": 0.323, "the_bulk's_density_of_states": 0.335, "work_function_eV": 4.37, "excess_energy_eV_per_atom": 0.243, "excess_energy_per_nominal_surface_J_m2": 0.97}}, "agreement_on_the_conductance_per_area": {"[1-1-1]": {"range_across_methods_as_percent_of_their_mean": 6, "it_is": "below the bulk's in every method"}, "[010]": {"range_across_methods_as_percent_of_their_mean": 4, "it_is": "below the bulk's in every method"}}, "inside_the_film": {"about": "In r²SCAN. The shares of the conductance along [1-1-1] weigh each state by its projections on the atoms' spheres, which favour d orbitals.", "layers": 12, "spacings_of_the_top_layers_in_the_bulk_and_here_A": [[0.34, 0.259], [0.34, 0.435], [1.192, 1.132]], "percent_of_the_conductance_by_layer_from_the_top": [["Al", 5.5], ["Cu", 14.4], ["Al", 5.2], ["Al", 5.3], ["Cu", 14.0], ["Al", 5.6], ["Al", 5.6], ["Cu", 14.0], ["Al", 5.3], ["Al", 5.2], ["Cu", 14.4], ["Al", 5.5]]}, "structure_in_r²SCAN": {"repeat_A": [[4.8699, 0.0, 0.0], [1.1798, 4.7248, 0.0]], "currents'_directions": {"[1-1-1]": [1.0, 0.0, 0.0], "[010]": [0.616, -0.788, 0.0]}, "atoms_A": [["Al", 1.78, 3.506, 7.557], ["Cu", 4.182, 3.288, 7.816], ["Al", 2.984, 1.083, 8.25], ["Al", 0.607, 1.72, 9.382], ["Cu", 0.579, 4.244, 9.7], ["Al", 3.009, 3.595, 10.064], ["Al", 3.041, 1.129, 11.236], ["Cu", 1.78, 5.205, 11.6], ["Al", 0.573, 3.005, 11.918], ["Al", 3.066, 3.642, 13.05], ["Cu", 1.867, 1.437, 13.484], ["Al", -0.6, 1.219, 13.743]]}, "run_times": ["r²SCAN relaxation of a bulk crystal, in VASP, 2 runs (6 atoms): 89 to 274 s each on 16 vCPUs (AMD EPYC).", "r²SCAN bands of a bulk crystal, in VASP (6 atoms): 454 s on 32 vCPUs (AMD EPYC).", "PBEsol relaxation of a bulk crystal, in VASP, 2 runs (6 atoms): 40 to 126 s each on 16 vCPUs (AMD EPYC).", "PBEsol bands of a bulk crystal, in VASP (6 atoms): 163 s on 32 vCPUs (AMD EPYC).", "RPBE relaxation of a bulk crystal, in VASP, 2 runs (6 atoms): 39 to 134 s each on 16 vCPUs (AMD EPYC).", "RPBE bands of a bulk crystal, in VASP (6 atoms): 176 s on 32 vCPUs (Intel Xeon).", "PBEsol relaxation of a film, in VASP, 2 runs (12 atoms): 408 to 567 s each on 16 vCPUs (AMD EPYC, Intel Xeon).", "r²SCAN relaxation of a film, in VASP (12 atoms): 1,890 s on 16 vCPUs (AMD EPYC).", "r²SCAN single point of a film, in VASP, 2 runs (12 atoms): 820 to 845 s each on 16 vCPUs (AMD EPYC).", "r²SCAN bands of a film, in VASP (12 atoms): 6,266 s on 16 vCPUs (AMD EPYC).", "r²SCAN single point of a bulk crystal, in VASP (6 atoms): 429 s on 16 vCPUs (Intel Xeon).", "PBEsol bands of a film, in VASP (12 atoms): 3,380 s on 16 vCPUs (AMD EPYC).", "PBEsol single point of a bulk crystal, in VASP (6 atoms): 196 s on 16 vCPUs (AMD EPYC).", "RPBE bands of a film, in VASP (12 atoms): 5,139 s on 16 vCPUs (AMD EPYC).", "RPBE single point of a bulk crystal, in VASP (6 atoms): 186 s on 16 vCPUs (AMD EPYC)."]}